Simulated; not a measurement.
{"formula": "LaMgZnGa2", "space_group": "I-4m2", "property": "orbital make-up of the electronic states", "method": {"name": "r²SCAN, with Löwdin's projections of the states", "program": "our DFT code", "known_error": "In our tests on 61 crystals, our DFT code and VASP agreed within 0.05 eV on a centre and 1 point on a share nine times in ten, but another choice of orbitals often changes a share by 10 to 60% of itself, and typically moves a centre by 0.1 eV, or by 0.3 for an early metal's d and 0.7 for a metal's p."}, "notes": ["Our DFT code projects the states on free atoms' orbitals, made orthogonal by Löwdin's method, and our own script averages over energy, so counts and shares are approximate.", "A shell's centre is the mean energy of the middle 80% of its filled states, over all its element's atoms, and its marks are the means around their 10% and 90% points. Its count includes its share of the bonds, so a formally empty shell has one too.", "In our tests against measurement (in arXiv:1505.05245 and arXiv:2007.11150), r²SCAN put the d states of Zn and Cd 1.6 to 3.2 eV too high.", "Energies are from the Fermi level, and states are counted down to −12 eV, or −17 for La 5d, Zn 3d, Ga 4s and Ga 4p. A shell may have gaps between its marks, so its centre is a mean and needn't be a level. Weight in a distant band can pull a mark far out, and the centre too.", "Densities of states are of both spins, and are converged to about 5%, except beside narrow peaks and in dips. Those at the Fermi level are averaged over about 0.1 eV, so beside a steep edge they take in its tail.", "The rest of the states lies in shells that aren't named, such as most elements' outer s, or in no orbital, as between the atoms. Most metals' empty p shells aren't projected on, so their neighbours' counts and shares take in part of that weight.", "The d shell of La is wide enough to take in part of the neighbours' states, so its weight in the filled states and at the Fermi level can be too high.", "The f shell of La is empty in the free atom, so its count is mixed in from other states, and its weight in the filled states and at the Fermi level depends much on the projection."], "values": {"filled_shells": {"La 5d": {"electrons_per_atom": 2.3, "centre_eV": -2.02, "lower_mark_eV": -6.6, "upper_mark_eV": -0.3}, "La 4f": {"electrons_per_atom": 0.1, "centre_eV": -1.41, "lower_mark_eV": -4.5, "upper_mark_eV": -0.2}, "Zn 3d": {"electrons_per_atom": 9.9, "centre_eV": -7.31, "lower_mark_eV": -7.6, "upper_mark_eV": -7.0}, "Ga 4s": {"electrons_per_atom": 1.3, "centre_eV": -6.51, "lower_mark_eV": -8.3, "upper_mark_eV": -2.5}, "Ga 4p": {"electrons_per_atom": 2.8, "centre_eV": -2.21, "lower_mark_eV": -5.8, "upper_mark_eV": -0.6}}, "states_at_the_fermi_level_per_eV_per_atom": 0.28, "mean_states_per_eV_per_atom_in_ranges_from_the_fermi_level": {"−1.5 to 0 eV": 0.56, "−0.3 to 0 eV": 0.34, "0 to 0.3 eV": 0.23, "0 to 1.5 eV": 0.36}, "shares_at_the_fermi_level_percent": {"Ga 4p": 42, "La 5d": 40, "La 4f": 5, "Ga 4s": 2, "Zn 3d": 1, "the rest": 11}, "states_at_the_fermi_level_per_eV_per_atom_of_its_element": {"La 5d": 0.55, "La 4f": 0.066, "Zn 3d": 0.008, "Ga 4s": 0.015, "Ga 4p": 0.29}}, "structure": {"cell": {"a": 4.334, "c": 11.191}, "sites": [["La", "2a", 0, 0, 0], ["Mg", "2c", 0, 0.5, 0.25], ["Zn", "2d", 0, 0.5, 0.75], ["Ga", "4e", 0, 0, 0.3889]], "relaxed_in": "r²SCAN", "starting_structure": "a calculated one from the Alexandria database"}, "ground_state": {"method": "r²SCAN", "program": "our DFT code", "energy_above_hull_meV_per_atom": 7, "magnetic_order": "none"}, "notes_on_the_results": {"notes": ["Within 1.5 eV of the Fermi level the density of states, per eV and atom and averaged over about 0.1 eV, is highest (0.91) at −1.00 eV. It stays above half of that from −1.73 to −0.63 eV, which reaches beyond those 1.5 eV. Within 1.5 eV of the Fermi level it is lowest (0.20) at +0.25 eV."]}, "run_times": {"this_property": ["Our DFT code, r²SCAN single point with density of states (5 atoms, 9×9×9 k-mesh, 16×16×16 k-mesh for the density of states): 58 s on 4 vCPUs (AMD EPYC)."]}}